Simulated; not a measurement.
{"formula": "HfOsGe", "space_group": "P-62m", "property": "optical response and colour of a metal", "method": {"name": "r²SCAN", "program": "dft", "known_error": "In our tests on 21 metals, its reflectance near 633 nm missed the measured one by 4 percentage points in the median, but by 19 to 28 in copper, TiN and AuAl₂, and in an earlier test by 38 in VN."}, "notes": ["The spectrum is that of independent particles, without local fields or spin–orbit coupling. The free electrons' damping isn't calculated, but taken as 0.1 eV. The transitions between bands are smeared by 0.1 eV, and their lifetimes, which would smooth peaks and dips, are left out.", "A reflectance is a flat surface's at normal incidence, and the colour is that of its mirror reflection in daylight. They and ε are means over polarisations. The film is free-standing and has that mean ε, and the sunlight is AM1.5G. The sphere is far smaller than the wavelength, and a value for a range is a mean over photon energy. The dip is the lowest clear local minimum from 390 to 750 nm, and its place is only rough.", "The lowest plasmon is taken as the first energy at which ε₁ rises through zero with an ε₂ under 2, or under 5 if that zero is sharp. The strongest peak of energy loss can lie far higher. Over 8 eV ε₁ often grazes zero, so the plasmon can be many eV wide, and another zero could have counted. Its energy hasn't been tested against measurement.", "The remaining notes are on the crystal's structure and ground state.", "A real form can lie above another if it is made at high pressure or temperature. DFT can also misrank two forms, as r²SCAN puts rutile above anatase, and hcp Co above bcc."], "values": {"unscreened_plasma_energy_of_free_electrons_eV": 4.14, "least_unscreened_plasma_energy_over_polarisations_eV": 2.33, "polarisation_of_plasmon_and_onset": "along c", "lowest_plasmon_eV": 21.76, "interband_onset_eV": null, "reflectance_percent": {"450 nm": 48, "550 nm": 47, "633 nm": 40, "650 nm": 39}, "permittivity_at_633_nm": {"ε1": 11, "ε2": 11}, "dip_in_reflectance": {"wavelength_nm": 650, "reflectance_percent": 39}, "interband_ε2": {"0.5 eV": 20, "0.75 eV": 30, "1 eV": 23, "1.25 eV": 18, "1.5 eV": 16, "2 eV": 11, "3 eV": 20, "5 eV": 11}, "colour_CIELAB": {"L*": 74, "a*": -4, "b*": -3, "C*": 5}, "sunlight_absorbed_by_an_opaque_piece_percent": 48, "daylight_through_a_10_nm_film_percent": 25, "width_of_hyperbolic_range_eV": 0.23, "absorption_of_a_small_sphere_in_water_um2_per_um3": {"400 to 700 nm": 9.8, "700 to 1350 nm": 6.0}, "mean_interband_ε2_from_800_to_2500_nm": 23}, "structure": {"cell": {"a": 6.689, "c": 3.784}, "sites": [["Hf", "3f", 0.4163, 0, 0], ["Os", "3g", 0.7535, 0, 0.5], ["Ge", "1a", 0, 0, 0], ["Ge", "2d", "1/3", "2/3", 0.5]], "relaxed_in": "r²SCAN", "starting_structure": "a calculated one from the Materials Project"}, "ground_state": {"method": "r²SCAN", "program": "dft", "energy_above_hull_meV_per_atom": 26, "magnetic_order": "none"}, "notes_on_the_results": {"notes": ["The free electrons' plasma energy is 4.14 eV (2.3 across c and 6.4 along c). The plasmon is given for light polarised along c, where the crystal conducts best. That polarisation's ε₁ first rises through zero at 1.74 eV, but with an ε₂ of 11 that is too damped to count as a plasmon. The lowest zero that is sharp, or has little loss, is the plasmon at 21.76 eV.", "Up to 8 eV, the mean ε₂ of the transitions between bands has local peaks of 33 at 0.8 eV and 22 at 2.9 eV. For light polarised along c, the ε₂ of the transitions between bands is already over 1 at 0.3 eV, the lowest energy that is looked at, so no onset is given. A clear window, in which it stays under 1 just above the plasmon, is looked for only where the plasmon lies under 5 eV.", "At 633 nm, depending on the polarisation, it reflects 42% across c and 36% along c, a contrast of 6 points.", "Between 0.5 and 5 eV, a small sphere of it in water absorbs with its most prominent peak at 1.80 eV, where its cross-section for each volume is 9.9 μm² per μm³ and ε is 0.88 + 10i for the polarisation that absorbs most. By 5 eV that cross-section has risen further, to 42. The sphere's plasmon needs ε₁ near −3.5 and a small ε₂.", "From 0.51 eV to 0.74 eV the crystal is hyperbolic: ε₁ is negative for one polarisation and positive for another, and in both larger in size than ε₂. The loss matters least at 0.64 eV, where ε is 29 + 24i across c and −73 + 45i along c. Its lower end is set by the positive ε₁, and just beyond it ε is 21 + 21i across c. Its upper end is set by the positive ε₁, and just beyond it ε is 31 + 31i across c.", "The remaining notes are on the crystal's structure and ground state.", "The crystal lies 26 meV per atom above another structure of this formula, one built by analogy with a form of HfOsSi, in space group Ima2."]}, "run_times": {"this_property": ["r²SCAN single point with independent-particle optics (9 atoms, 588 k-points, 75 empty bands): 99 min on 4 vCPUs (AMD EPYC)."]}}